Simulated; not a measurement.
{"formula": "YBiCl6", "space_group": "C2", "property": "relaxed structure and formation energy", "method": {"name": "r²SCAN+rVV10", "program": "dft", "known_error": "On layered crystals in our tests, it missed measured formation enthalpies by 0.08 eV per atom and volumes by 1.9% on average. Its competing phases and elements may have used any of our builds. Put on one zero, their energies agreed within 0.13 meV per atom in nine of ten, but about one magnetic run in fifty ended in another state."}, "notes": ["A learned potential took the relaxation's first steps, and DFT finished it. No distortion of lower symmetry was looked for, except any that an order of spins or orbitals brings, so the crystal may be unstable against one.", "The values with spin–orbit coupling rest on a further run, with no atom moved. All the others leave it out. In our tests on four compounds of Pb, formation energies lay 0.12 eV per atom below measured enthalpies on average without the coupling, and 0.03 below with it.", "The hull is built from a list of measured and predicted phases of these elements, in the same method. Most of those were relaxed by a learned potential and then loosely by DFT, which in a few left the potential's cell as it was.", "In our tests the cohesive energies of 22 transition metals missed by 0.4 eV per atom on average, and a compound carries its elements' errors in proportion.", "Without spin–orbit coupling, which lowers free atoms of Tl, Pb, Bi and Po, the cohesive energy is too high.", "A label such as Cl1 counts that element's sites, in the structure's order.", "Through its 6 Cl, Y shares edges with 3 Bi. Through its 6 Cl, Bi shares edges with 3 Y.", "Without spin–orbit coupling, the gap in r²SCAN+rVV10 of a compound of Pb, Bi or Po can be far wider than the real one, as it is in PbTe and Bi₂Te₃.", "With spin–orbit coupling a gap in r²SCAN+rVV10 is usually too narrow, so it needn't be nearer the real one than the gap without."], "structure": {"cell": {"a": 6.915, "b": 11.945, "c": 6.324, "beta": 111.17}, "sites": [["Y", "2a", 0, 0, 0], ["Bi", "2a", 0, 0.3324, 0], ["Cl", "4c", 0.2269, 0.1621, 0.2563], ["Cl", "4c", 0.2368, 0.9932, 0.7523], ["Cl", "4c", 0.2479, 0.3441, 0.7502]], "relaxed_in": "r²SCAN+rVV10", "before_relaxation": {"source": "a calculated one from the Open Quantum Materials Database", "space_group": "C2", "cell": {"a": 6.951, "b": 12.04, "c": 6.525, "beta": 110.88}, "sites": [["Y", "2a", 0, 0, 0], ["Bi", "2a", 0, 0.3323, 0], ["Cl", "4c", 0.2276, 0.162, 0.2481], ["Cl", "4c", 0.2365, 0.9921, 0.7566], ["Cl", "4c", 0.2484, 0.3449, 0.7554]]}}, "values": {"formation_energy_eV_per_atom": -1.941, "energy_above_hull_meV_per_atom": 26, "cohesive_energy_eV_per_atom": 3.79, "band_gap_eV": 4.48, "gap_is_direct": false, "least_direct_gap_eV": 4.5, "density_g_per_cm3": 3.48, "volume_Å3_per_atom": 30.44, "magnetic_order": "none", "formation_energy_with_spin_orbit_eV_per_atom": -1.885, "band_gap_with_spin_orbit_eV": 3.3, "least_direct_gap_with_spin_orbit_eV": 3.37, "dimensions_of_bonding": 2, "is_polar": true, "nearest_neighbours_Å": {"Y–Cl": 2.64, "Bi–Cl": 2.72}, "neighbours": {"Y": "6 Cl (2 at 2.64 and 4 at 2.65 Å) [YCl₆ octahedron, angles 85 to 92°]", "Bi": "6 Cl at 2.72 Å [BiCl₆ octahedron, angles 82 to 94°]", "Cl1": "1 Y at 2.65 Å and 1 Bi at 2.72 Å", "Cl2": "1 Y at 2.64 Å and 1 Bi at 2.72 Å", "Cl3": "1 Y at 2.65 Å and 1 Bi at 2.72 Å"}, "shortest_distances_of_other_pairs_Å": {"Y–Bi": 3.97}, "lowest_mixture_of_other_formulas": [{"formula": "BiCl3", "space_group": "Cmc2_1", "share_of_atoms": 0.5, "formation_energy_eV_per_atom": -1.23, "structure_is_from": "our own calculations"}, {"formula": "YCl3", "space_group": "Cmcm", "share_of_atoms": 0.5, "formation_energy_eV_per_atom": -2.705, "structure_is_from": "our own calculations"}], "energy_above_that_mixture_meV_per_atom": 26}, "notes_on_the_results": {"notes": ["The strongest bonds, judged by their lengths, form layers, and the shortest contact between those is Cl–Cl at 3.65 Å.", "The formation energy is relative to hcp Y (ferromagnetic in r²SCAN+rVV10, unlike the real metal; the moments lower that metal by about 40 meV per Y atom), rhombohedral Bi and Cl₂ molecules.", "Another structure of this formula, one from our own calculations in space group Amm2, lies 23 meV per atom below the crystal. That structure has a formation energy of −1.965 eV per atom and 24.3 Å³ per atom, and is listed with 8 atoms in its primitive cell. On its own mesh of k-points, that structure's gap is 3.4 eV in r²SCAN+rVV10.", "The YCl₃ in the mixture lies 29 meV per atom below a measured form, which is in space group C2/m (COD 1528118).", "No moments survive from a start with parallel spins.", "The band gap is indirect, from a point near k = (0.23, 0.06, 0.27) to a point near k = (0.05, 0, 0.26). At their nearest, the two edges' k-points lie 0.17 Å⁻¹ apart. The least direct gap lies at a point near k = (0.19, 0.03, 0.26). Here k is in the reciprocal axes of the conventional cell."]}, "run_times": {"relaxation_and_ground_state": ["The learned potential PET-MAD, first guess at the structure, which DFT may not use (8 atoms): 17 s on 4 vCPUs (AMD EPYC).", "r²SCAN+rVV10 single point, 2 runs (8 atoms): 7 s (24 k-points) and 28 s (36 k-points, spin-polarised) on 4 vCPUs (Intel Xeon).", "r²SCAN+rVV10 relaxation (8 atoms, 36 k-points, 7 steps): 41 s on 4 vCPUs (Intel Xeon).", "r²SCAN+rVV10 relaxation (8 atoms, 180 k-points, 2 steps): 8 s on 16 vCPUs (AMD EPYC).", "r²SCAN+rVV10 single point with band energies (8 atoms, 36 k-points, bands at 99 k-points): 8 s on 16 vCPUs (AMD EPYC).", "r²SCAN+rVV10 single point with band energies, 2 runs (8 atoms, 36 k-points): 10 s (bands at 34 k-points) and 24 s (bands at 28 k-points) on 4 vCPUs.", "r²SCAN+rVV10+SOC single point with band energies, 2 runs (8 atoms, 24 k-points): 7 s (bands at 12 k-points) and 26 s (with a search for the band edges over many further k-points) on 16 vCPUs.", "Together these used 22 vCPU-minutes."]}}